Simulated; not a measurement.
{"formula": "CdZn3S4", "space_group": "P-43m", "property": "point defect", "of": {"defect": "Cd vacancy"}, "method": {"name": "r²SCAN supercell at one k-point, searched from several starting structures in PBEsol, corrected for its size, and set against HSE06's band edges", "program": "VASP 6.6.1, with our DFT code for the band edges and the permittivity, and pydefect 0.10.1 for the correction", "known_error": "This sort of defect wasn't checked systematically, but donors' levels deeper than 0.1 eV were 0.4 eV from measured ones on average, and anion vacancies' 0.6 eV, and localised holes were up to 0.8 eV too deep; formation energies were 0.5 eV off for Schottky and Frenkel pairs, nearly all in halides, and a like calculation of neutral oxygen vacancies was 0.8 eV off."}, "notes": ["The remaining notes are on the crystal's structure and ground state.", "The gap in r²SCAN is typically 20 to 30% too narrow, by our tests."], "caution": "Some of these results are doubtful; see the notes after them.", "values": {"host_band_gap_eV": 2.94, "stable_charges": [3, 2, 0, -1, -2], "further_charges_may_be_stable": true, "transition_levels": [{"charges": "+3/+2", "above_valence_band_eV": 0.02, "below_conduction_band_eV": 2.92}, {"charges": "+2/0", "above_valence_band_eV": 0.6, "below_conduction_band_eV": 2.34}, {"charges": "0/-1", "above_valence_band_eV": null, "below_conduction_band_eV": null}, {"charges": "-1/-2", "above_valence_band_eV": 1.29, "below_conduction_band_eV": 1.65, "kind": "hole localised at the defect"}], "formation_energy_with_fermi_level_at_valence_band_top_eV": {"+4": 1.3, "+3": 1.18, "+2": 1.21, "0": 2.4, "-1": 3.15, "-2": 4.44}, "formation_energy_with_fermi_level_in_mid_gap_eV": 1.5, "growth_for_these_energies": {"favours_the_defect": "most", "chemical_potentials_from_elements_at_0_K_eV": {"Cd": -1.62}, "in_equilibrium_with": ["the phases into which the crystal would decompose, in its place", "elemental S", "solid CdS from the Materials Project"]}, "opposite_growth": {"chemical_potentials_from_elements_at_0_K_eV": {"Cd": 0.0}, "in_equilibrium_with": ["the phases into which the crystal would decompose, in its place", "elemental Cd"], "adds_to_formation_energy_eV": 1.62}, "unpaired_electrons": {"+3": 1, "+2": 0, "0": 0, "-1": 1, "-2": 0}, "capture_of_a_carrier": {"charge_before": -1, "captures": "electron", "zero_phonon_line_eV": 1.65, "relaxation_energy_eV": 0.48, "mean_phonon_energy_meV": 23, "huang_rhys_factor": 20.9, "classical_barrier_to_nonradiative_capture_eV": 0.71, "emission_peak_if_radiative_eV": 1.17, "emission_width_at_300_K_eV": 0.38}}, "structure": {"cell": {"a": 5.511}, "sites": [["Cd", "1a", 0, 0, 0], ["Zn", "3c", 0, 0.5, 0.5], ["S", "4e", 0.2625, 0.2625, 0.2625]], "relaxed_in": "r²SCAN", "starting_structure": "a calculated one from the Materials Project"}, "ground_state": {"method": "r²SCAN", "program": "our DFT code", "energy_above_hull_meV_per_atom": 18, "magnetic_order": "none"}, "notes_on_the_results": {"notes": ["Charges from +4 to −2 were calculated, in a supercell of 48 atoms whose images lie 9.5 Å apart. There, at one mean-value k-point, away from Γ, VASP relaxed 29 defect structures with PBEsol, and then, with r²SCAN, the best at each charge that the defect held. A relaxation stops, often at its first step in the second functional, once it is predicted to gain under 4 meV more in the first or 8 meV in the second, and that gain is counted. One that runs out of steps may have up to 50 meV left. The size correction (after Kumagai and Oba) uses a static permittivity of 8.8.", "Aligned by the mean electrostatic potential, HSE06's valence-band top lies 0.44 eV below r²SCAN's, and its conduction-band bottom 0.20 eV above r²SCAN's, whose gap is 2.30 eV with the supercell's settings. Unless it is said below, a deep level stays put while those edges move, so its depth changes by that edge's shift.", "The level (+2/0) takes more than one electron at once, and there the charge +1 lies at most 0.60 eV higher (which is what a free hole adds to the charge of 0), so the size of any negative U isn't known. The level (0/−1) isn't settled, since if the localised hole comes out too deep, it comes out too near the valence band. The crossing (0/−2) doesn't depend on that, and lies 1.02 eV above the valence-band top. At the level (−1/−2) the hole is localised on a single S (one with 3 Zn neighbours). Its energy is taken from the orbital that it empties, in the distorted cell with that orbital filled, since r²SCAN would spread it out, and moves with the valence-band top from r²SCAN to HSE06.", "At a charge of −2, its 4 nearest S (at first 2.51 Å away) move about 0.2 Å inwards. At a charge of 0, one S atom nearby moves 1.0 Å, and then has 1 S at 2.12 Å and 2 Zn at 2.40 Å, while one other S atom moves 1.0 Å. At a charge of +2, one S atom nearby moves 2.3 Å, into the empty site, and then has 2 S at 2.10 Å. At a charge of +3, with one unpaired electron and 79% of the atoms' spin on two S, one S atom nearby moves 2.5 Å, into the empty site, and then has 2 S at 2.08 Å. At a charge of −1 the defect has the localised hole. 66% of its orbital is on one S. The S's 3 bonds to Zn, of 2.29 Å, lengthen by 0.09 Å. The S moves 0.26 Å relative to those neighbours.", "At a charge of +4 it or the atoms near it can rearrange, but the best such structure that was found misses being stable by 0.12 eV where it comes nearest: one S atom nearby moves 2.1 Å, into the empty site, and then has 2 S at 1.97 to 2.11 Å, while one other S atom moves 2.0 Å towards the site, and 4 atoms have between them formed 3 S–S bonds of 1.97 to 2.12 Å.", "These energies put the crystal 18 meV per atom above its competing phases of other formulas, which is within the functional's error, so it is taken as level with them, which narrows the chemical potentials' range or fixes them.", "At a charge of −1 the defect can capture an electron from the conduction-band bottom, which frees 1.65 eV. The atoms then move, by 3.2 amu^½ Å in mass-weighted distance, and give 0.48 eV to phonons, so the emission peaks at 1.17 eV. Of that relaxation, 0.14 eV is the correction for the cell's size, mostly for the ions' polarisation beyond it. The motion and its forces are only those within the cell. By the forces that set off that motion, the phonons' mean energy is 23 meV, and so the Huang–Rhys factor is 21. That makes the band 0.25 eV wide at half its height in the cold, and 0.38 eV at 300 K. The two states' parabolas cross 0.71 eV up, which is the classical barrier to capture without light. Any error in HSE06's gap passes into these energies. Stiff modes rule the phonons' mean energy, so the Huang–Rhys factor is a lower bound. In our tests in GaN, this method's emission peaks were 0.15 to 0.9 eV too low.", "At a charge of 0 or above, the vacancy's holes can bond the anions around it in many ways. So further starting structures brought those anions together, or moved one towards the empty site. The most promising new structures, if any, were also relaxed in r²SCAN, and count where it finds them clearly lower. A still lower one isn't ruled out. That near the valence-band top, and at so high a charge, (+3/+2) may not lie in the gap at all, given the error of the correction for the cell's size.", "These numbers aren't settled, and are only for information. Counted from the valence-band top, the runs put the level (0/−1) at 0.74 eV.", "With the Fermi level less than 0.72 eV below the conduction-band bottom its energy is below zero, so it would form until it had pushed the Fermi level back.", "The size correction reaches 2.0 eV, so the energy at a charge of +4 is less sure. The level (+3/+2) lies inside r²SCAN's own valence band, and would leave the gap if it moved with that edge to HSE06's. The charge −1 is stable by only 0.27 eV, which is within this method's error, so it may not be stable at all. Only the nearest neighbours are listed, so longer bonds may be left out. HSE06 often makes so wide a gap too narrow, by a few tenths of an eV or, in the widest, by over 2 eV, so levels may lie further from one edge or both than is given, and one just inside the true gap may be missed. The edges' error also passes into the formation energies of charged states, and of those with a shallow or localised carrier."]}, "run_times": {"this_property": ["Our DFT code, r²SCAN single point (8 atoms, 54 k-points): 9 s on 4 vCPUs (Intel Xeon).", "Our DFT code, HSE06 single point with band energies (8 atoms, 54 k-points, bands at 1 k-point): 18 s on 16 vCPUs (AMD EPYC).", "Our DFT code, r²SCAN single point with band energies (8 atoms, 108 k-points, bands at 4 k-points): 9 s on 4 vCPUs (AMD EPYC).", "Our DFT code, r²SCAN DFPT Γ-point phonons, permittivity and Born charges with their ground state (8 atoms, 5×5×5 k-mesh, further k-points of its own for the field's response): 16 s on 16 vCPUs (AMD EPYC).", "pydefect, finite-size charge corrections, 37 runs: 2 to 4 s each on 4 vCPUs, summing to 89 s.", "Its runs, timed or not, include those on the perfect crystal, and any on an element, but not those behind its hull of competing phases."]}}